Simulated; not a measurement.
{"formula": "Hf3B3C", "space_group": "Cmcm", "property": "optical response and colour of a metal", "method": {"name": "r²SCAN", "program": "dft", "known_error": "In our tests on 21 metals, its reflectance near 633 nm missed the measured one by 4 percentage points in the median, but by 19 to 28 in copper, TiN and AuAl₂, and in an earlier test by 38 in VN."}, "notes": ["The spectrum is that of independent particles, without local fields or spin–orbit coupling. The free electrons' damping isn't calculated, but taken as 0.1 eV. The transitions between bands are smeared by 0.1 eV, and their lifetimes, which would smooth peaks and dips, are left out.", "A reflectance is a flat surface's at normal incidence, and the colour is that of its mirror reflection in daylight. They and ε are means over polarisations. The film is free-standing and has that mean ε, and the sunlight is AM1.5G. The sphere is far smaller than the wavelength, and a value for a range is a mean over photon energy.", "The lowest plasmon is taken as the first energy at which ε₁ rises through zero with an ε₂ under 2, or under 5 if that zero is sharp. The strongest peak of energy loss can lie far higher. Over 8 eV ε₁ often grazes zero, so the plasmon can be many eV wide, and another zero could have counted. Its energy hasn't been tested against measurement."], "structure": {"cell": {"a": 3.414, "b": 29.718, "c": 3.191}, "sites": [["Hf", "4c", 0, 0.046, 0.25], ["Hf", "4c", 0, 0.7131, 0.25], ["Hf", "4c", 0, 0.8632, 0.25], ["B", "4c", 0, 0.4233, 0.25], ["B", "4c", 0, 0.4846, 0.25], ["B", "4c", 0, 0.6082, 0.25], ["C", "4c", 0, 0.7887, 0.25]], "relaxed_in": "r²SCAN", "starting_structure": "a calculated one from the Open Quantum Materials Database"}, "values": {"unscreened_plasma_energy_of_free_electrons_eV": 3.43, "least_unscreened_plasma_energy_over_polarisations_eV": 2.3, "polarisation_of_plasmon_and_onset": "along c", "lowest_plasmon_eV": 21.46, "interband_onset_eV": null, "reflectance_percent": {"450 nm": 48, "550 nm": 47, "633 nm": 46, "650 nm": 46}, "permittivity_at_633_nm": {"ε1": 8.1, "ε2": 17}, "interband_ε2": {"0.5 eV": 21, "0.75 eV": 19, "1 eV": 20, "1.25 eV": 24, "1.5 eV": 22, "2 eV": 17, "3 eV": 16, "5 eV": 8.6}, "colour_CIELAB": {"L*": 74, "a*": 0, "b*": -1, "C*": 1}, "sunlight_absorbed_by_an_opaque_piece_percent": 50, "daylight_through_a_10_nm_film_percent": 25, "width_of_hyperbolic_range_eV": 0.0, "absorption_of_a_small_sphere_in_water_um2_per_um3": {"400 to 700 nm": 12, "700 to 1350 nm": 5.0}, "mean_interband_ε2_from_800_to_2500_nm": 21}, "ground_state": {"method": "r²SCAN", "program": "dft", "energy_above_hull_meV_per_atom": 38, "magnetic_order": "none"}, "notes_on_the_results": {"notes": ["The free electrons' plasma energy is 3.43 eV (3.6 along a, 2.3 along b and 4.2 along c). The plasmon is given for light polarised along c, where the crystal conducts best. That polarisation's ε₁ first rises through zero at 0.85 eV, but with an ε₂ of 17 that is too damped to count as a plasmon. The lowest zero that is sharp, or has little loss, is the plasmon at 21.46 eV.", "Up to 8 eV, the mean ε₂ of the transitions between bands has a local peak of 25 at 1.3 eV. For light polarised along c, the ε₂ of the transitions between bands is already over 1 at 0.3 eV, the lowest energy that is looked at, so no onset is given. A clear window, in which it stays under 1 just above the plasmon, is looked for only where the plasmon lies under 5 eV.", "At 633 nm, depending on the polarisation, it reflects 45% along a, 48% along b and 46% along c, a contrast of 2 points by the unrounded values.", "The absorption of a small sphere of it in water has no strong, clear peak between 0.5 and 5 eV, but rises to 49 μm² per μm³ by 5 eV. The sphere's plasmon needs ε₁ near −3.5 and a small ε₂.", "From 2.90 eV to 3.65 eV, ε₁ is negative for one polarisation and positive for another, and that is the widest of several such stretches. But to count as hyperbolic it has to be larger in size than ε₂ in both, and no such range is 0.05 eV wide. Within that stretch it comes nearest at 3.16 eV, where ε is 4.9 + 11i along a, −3.3 + 16i along b and 0.35 + 13i along c."]}, "run_times": {"this_property": ["r²SCAN single point with independent-particle optics (14 atoms, 360 k-points, 180-point k-mesh for the optics, 175 bands, k·p interpolation between the k-points): 2.7 min on 4 vCPUs (AMD EPYC)."]}}